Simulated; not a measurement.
{"material": "amorphous SiO₂/largely crystalline HfO₂ with an oxide layer of 75% U and 25% Te", "family": "dipole layers between amorphous silica and largely crystalline hafnia", "design": {"dopant": "Te", "codopant": "U", "share": 75}, "added_cations_1e14_per_cm2": {"Te": 1.81, "U": 5.44}, "method": "Learned potentials made this structure. NEP89 quenched the two films, and PET-MAD relaxed them, and then, with every mass set to 25 u, melted the middle of the stack at 5000 K, held it at 3200 K for 4.5 ps, cooled it to 1400 K in 9 ps and then to 100 K, and relaxed it. r²SCAN at 500 eV (PAW, Γ point, dipole correction) then relaxed it for up to 12 steps, towards 0.12 eV/Å. Atoms tagged 0 stayed where the potentials put them, and those tagged 2 moved as one body. The undoped stacks' and crystalline oxides' values were calculated beforehand in the DFT code, with the same PAW files. A threshold shift is the vacuum step of a blank, which is the same stack with a layer of HfO₂, less this stack's.", "check_against_measurements": "This method missed its check: for six elements, differences between mean shifts were 0.32 V off, where 0.25 was allowed and predicting no change gives 0.44. That supports a large change's direction, and not its size. The other quantities are unchecked. No measured shift was compared for Te. No measured shift was compared for U.", "limits": "There is no silicon channel, gate metal or fixed charge, and the layer was put at the interface by hand. The potentials have no explicit long-range electrostatics. PET-MAD's energies favour large dipoles more than r²SCAN's do, so it probably exaggerates differences between layers. The slab's free faces can set its gap. The melt's height is fixed by an assumed volume for each oxide, which the added thickness mostly repeats.", "note": "This is one small glass. Its step scatters from glass to glass by 0.6 to 1.2 V, depending on the layer, so only the mean of many is a prediction. A state's shares are as the DFT code divides it among the atoms, and another division would give other shares.", "zero_of_the_shifts": "The blank only adds HfO₂ to HfO₂, which should shift nothing, yet its vacuum step lies 0.26 ± 0.05 V from that of the stack with no layer, for an unknown cause. So the zero of these shifts is unsure by about that much, and those from the blank were mostly more negative than the measured ones.", "threshold_shift_of_all_cells_V": {"mean": -0.305, "standard_error": 0.071, "cells": 121, "mean_from_the_stack_with_no_layer": -0.029}, "r2SCAN": {"vacuum_step_hafnia_less_silica_eV": -0.737, "slab_gap_eV": 1.449, "highest_filled_state_shares": {"O": 0.7, "Si": 0.0, "Hf": 0.01, "U": 0.28, "Te": 0.0}, "lowest_empty_state_shares": {"O": 0.1, "Si": 0.0, "Hf": 0.01, "U": 0.9, "Te": 0.0}, "threshold_shift_V": -0.493, "largest_force_left_eV_per_angstrom": 0.073, "dopants": {"Te": {"effective_coordination_number": 3.26, "oxygen_bond_angstrom": 1.905, "share_of_its_oxygens_on_Si": 0.43, "share_of_its_oxygens_on_Hf": 0.57}, "U": {"effective_coordination_number": 4.55, "oxygen_bond_angstrom": 2.016, "share_of_its_oxygens_on_Si": 0.14, "share_of_its_oxygens_on_Hf": 0.83}}, "Si_O_Si_bridges": 44, "oxygens_on_one_Si": 8, "O_O_bonds": 0}, "structure_from_the_learned_potentials": {"cell_angstrom": [10.5, 10.5, 31.0], "elements": "O Si O O Si Si O O O O O Si O Si O Si O O Si O O O O Si Si O Si O Si O Si O O O Si Si O O Si O O O Si O Si O Si Si Si O O O Si Si O O O Si O O O O O O O Si O O O O O O O O O Hf Hf O O O O O O O O Hf O O O O O O O Hf O O O O O O Hf Hf O O O O Hf O Hf Hf O O O Hf Hf O O O O Hf O O O Hf O Hf O O O Hf Hf Hf O Hf O Hf O Hf Hf Hf Hf O O Hf O O U O O Te O U O O O U O O O O U O O O O U O O O O U Te O O", "tags": "100000110010011000101101101111001010101110010001001100001110001000001010212211122222122112221212211112211111122111121221112122222222221111221111111111111111111111111111111111", "positions_angstrom": [[8.259, 9.813, 9.901], [5.124, 1.172, 6.506], [5.323, 3.706, 8.844], [8.865, 1.651, 6.209], [7.66, 2.62, 6.728], [10.136, 1.412, 7.179], [0.403, 5.387, 17.152], [3.618, 0.459, 10.683], [8.237, 4.099, 6.476], [4.528, 6.225, 8.85], [1.848, 7.976, 12.897], [8.641, 9.618, 8.336], [7.549, 8.554, 5.485], [3.328, 0.982, 12.193], [3.01, 2.556, 12.164], [0.167, 6.698, 8.87], [8.772, 8.165, 7.634], [3.753, 8.69, 9.311], [2.824, 9.947, 9.697], [9.89, 0.076, 8.058], [1.637, 4.746, 12.144], [4.67, 0.896, 13.059], [0.75, 8.021, 8.074], [2.75, 7.862, 14.302], [1.259, 9.334, 12.186], [2.434, 0.303, 8.37], [6.836, 7.166, 11.412], [1.032, 1.169, 15.66], [2.242, 3.59, 11.202], [3.259, 4.282, 10.173], [5.025, 7.752, 8.895], [9.002, 6.321, 5.666], [6.529, 1.505, 10.421], [10.246, 2.674, 8.208], [8.632, 9.339, 12.977], [6.013, 2.256, 9.041], [10.188, 9.404, 12.51], [3.163, 4.462, 7.447], [10.11, 2.79, 9.833], [2.218, 6.434, 14.973], [7.846, 8.131, 12.225], [3.552, 1.296, 6.126], [1.809, 5.321, 7.145], [5.624, 1.684, 21.875], [9.44, 5.14, 6.694], [1.423, 5.681, 8.698], [2.34, 0.419, 6.76], [9.178, 5.578, 10.949], [8.935, 7.883, 6.026], [7.305, 10.165, 7.612], [1.553, 9.379, 10.573], [9.451, 4.19, 10.202], [4.047, 4.688, 8.839], [1.264, 8.144, 6.525], [5.156, 1.198, 8.144], [0.493, 4.634, 6.424], [6.016, 7.899, 10.195], [7.939, 0.69, 10.761], [9.228, 1.634, 10.524], [9.471, 5.82, 8.172], [0.996, 1.225, 6.354], [10.416, 8.448, 5.621], [9.39, 5.369, 12.519], [2.024, 6.709, 6.278], [6.22, 2.295, 6.016], [6.49, 9.203, 6.563], [7.465, 2.416, 8.332], [5.609, 8.139, 7.419], [10.2, 6.784, 10.408], [2.268, 9.375, 6.238], [1.11, 2.732, 10.428], [5.518, 10.246, 5.829], [4.378, 5.126, 25.465], [0.32, 5.085, 21.851], [6.862, 10.374, 23.698], [8.337, 3.375, 25.085], [9.477, 6.768, 21.402], [1.048, 1.617, 18.044], [3.357, 9.725, 17.722], [1.612, 3.371, 23.699], [4.38, 8.623, 25.462], [6.859, 3.376, 23.702], [9.585, 3.383, 23.497], [4.38, 1.624, 25.462], [2.878, 0.942, 21.041], [5.747, 5.126, 23.992], [4.338, 10.377, 23.505], [5.774, 10.272, 19.677], [7.12, 4.854, 17.323], [1.612, 6.871, 23.701], [1.938, 1.619, 25.512], [9.632, 1.627, 25.451], [0.353, 8.484, 21.818], [0.499, 5.122, 23.984], [4.381, 5.281, 17.352], [7.192, 8.626, 25.513], [1.937, 5.119, 25.514], [5.893, 2.361, 17.139], [7.901, 0.186, 12.309], [0.318, 1.679, 21.758], [0.818, 7.435, 16.487], [0.502, 8.621, 23.982], [4.334, 6.877, 23.507], [8.011, 2.434, 20.816], [8.093, 8.083, 21.343], [5.616, 8.678, 21.814], [5.474, 0.248, 17.664], [0.705, 3.865, 14.819], [6.869, 8.444, 19.891], [0.502, 1.621, 23.981], [7.193, 1.624, 25.512], [9.138, 7.205, 16.952], [5.155, 7.218, 19.591], [9.874, 3.42, 21.205], [1.472, 5.776, 19.186], [1.938, 8.623, 25.513], [2.118, 8.852, 15.416], [6.861, 6.874, 23.703], [1.615, 10.372, 23.696], [5.939, 6.534, 17.68], [5.327, 3.695, 19.573], [6.275, 8.668, 17.607], [9.631, 5.127, 25.458], [8.995, 5.351, 18.074], [9.632, 8.623, 25.453], [8.338, 6.873, 25.086], [4.332, 3.38, 23.507], [9.585, 6.876, 23.497], [7.19, 5.124, 25.515], [3.083, 3.37, 25.091], [8.338, 10.373, 25.083], [5.75, 1.624, 23.991], [9.588, 10.375, 23.497], [3.085, 10.371, 25.089], [5.533, 5.204, 21.829], [7.303, 3.25, 15.971], [2.014, 7.227, 18.012], [4.152, 7.095, 21.319], [3.084, 6.871, 25.091], [5.75, 8.625, 23.99], [4.632, 10.467, 21.346], [1.045, 9.831, 19.326], [2.715, 6.008, 20.672], [0.783, 3.274, 16.918], [8.481, 9.275, 18.84], [7.449, 0.354, 16.876], [1.328, 10.206, 21.099], [9.181, 3.426, 16.691], [6.838, 1.791, 14.564], [5.34, 5.924, 14.298], [7.529, 6.617, 18.983], [4.074, 3.364, 17.879], [7.676, 6.031, 10.618], [8.273, 4.936, 21.343], [10.204, 6.897, 14.67], [2.016, 0.224, 16.894], [5.954, 6.382, 12.523], [10.01, 3.972, 19.281], [4.3, 7.841, 13.997], [4.717, 0.217, 15.748], [0.583, 5.484, 13.768], [2.13, 3.983, 18.541], [3.926, 1.46, 18.415], [10.138, 6.559, 19.523], [8.418, 9.312, 14.582], [6.558, 3.622, 21.191], [3.14, 8.889, 21.255], [0.061, 9.313, 16.823], [6.71, 4.547, 14.593], [6.15, 6.944, 15.662], [8.442, 9.132, 16.88], [5.929, 0.197, 14.288], [2.845, 2.932, 16.362], [2.111, 0.088, 12.804]]}, "structure_after_r2SCAN": {"cell_angstrom": [10.5, 10.5, 31.0], "elements": "O Si O O Si Si O O O O O Si O Si O Si O O Si O O O O Si Si O Si O Si O Si O O O Si Si O O Si O O O Si O Si O Si Si Si O O O Si Si O O O Si O O O O O O O Si O O O O O O O O O Hf Hf O O O O O O O O Hf O O O O O O O Hf O O O O O O Hf Hf O O O O Hf O Hf Hf O O O Hf Hf O O O O Hf O O O Hf O Hf O O O Hf Hf Hf O Hf O Hf O Hf Hf Hf Hf O O Hf O O U O O Te O U O O O U O O O O U O O O O U O O O O U Te O O", "tags": "100000110010011000101101101111001010101110010001001100001110001000001010212211122222122112221212211112211111122111121221112122222222221111221111111111111111111111111111111111", "positions_angstrom": [[8.259, 9.837, 9.902], [5.124, 1.172, 6.506], [5.323, 3.706, 8.844], [8.865, 1.651, 6.209], [7.66, 2.62, 6.728], [10.136, 1.412, 7.179], [0.148, 5.809, 17.106], [3.594, 0.528, 10.627], [8.237, 4.099, 6.476], [4.528, 6.225, 8.85], [1.766, 8.125, 12.895], [8.641, 9.618, 8.336], [7.549, 8.554, 5.485], [3.338, 1.066, 12.132], [2.976, 2.628, 12.164], [0.167, 6.698, 8.87], [8.772, 8.165, 7.634], [3.753, 8.69, 9.311], [2.836, 9.958, 9.683], [9.89, 0.076, 8.058], [1.759, 4.926, 12.164], [4.74, 0.929, 12.871], [0.75, 8.021, 8.074], [2.614, 8.251, 14.364], [1.215, 9.48, 12.132], [2.434, 0.303, 8.37], [6.806, 7.309, 11.425], [0.605, 1.629, 15.672], [2.23, 3.691, 11.226], [3.258, 4.301, 10.167], [5.025, 7.752, 8.895], [9.002, 6.321, 5.666], [6.518, 1.525, 10.414], [10.246, 2.674, 8.208], [8.605, 9.475, 12.955], [6.013, 2.256, 9.041], [10.151, 9.56, 12.454], [3.163, 4.462, 7.447], [10.058, 2.85, 9.826], [2.1, 6.819, 15.045], [7.874, 8.217, 12.233], [3.552, 1.296, 6.126], [1.809, 5.321, 7.145], [5.327, 2.286, 21.706], [9.44, 5.14, 6.694], [1.423, 5.681, 8.698], [2.34, 0.419, 6.76], [9.105, 5.583, 10.949], [8.935, 7.883, 6.026], [7.305, 10.165, 7.612], [1.537, 9.424, 10.538], [9.28, 4.205, 10.155], [4.047, 4.688, 8.839], [1.264, 8.144, 6.525], [5.156, 1.198, 8.144], [0.493, 4.634, 6.424], [6.065, 7.978, 10.132], [7.93, 0.728, 10.732], [9.232, 1.65, 10.504], [9.471, 5.82, 8.172], [0.996, 1.225, 6.354], [10.416, 8.448, 5.621], [9.446, 5.372, 12.498], [2.024, 6.709, 6.278], [6.22, 2.295, 6.016], [6.49, 9.203, 6.563], [7.465, 2.416, 8.332], [5.609, 8.139, 7.419], [10.157, 6.774, 10.4], [2.268, 9.375, 6.238], [1.026, 2.915, 10.489], [5.518, 10.246, 5.829], [4.072, 5.731, 25.32], [0.027, 5.674, 21.688], [6.556, 10.98, 23.552], [8.031, 3.981, 24.939], [9.193, 7.373, 21.258], [0.762, 2.089, 18.065], [3.16, 10.212, 17.533], [1.306, 3.977, 23.554], [4.074, 9.229, 25.317], [6.553, 3.982, 23.557], [9.278, 3.989, 23.352], [4.074, 2.23, 25.317], [2.574, 1.518, 20.867], [5.441, 5.731, 23.847], [4.031, 10.982, 23.36], [5.514, 10.813, 19.551], [6.887, 5.272, 17.278], [1.306, 7.477, 23.556], [1.632, 2.225, 25.367], [9.326, 2.232, 25.306], [0.052, 9.098, 21.64], [0.193, 5.728, 23.839], [4.168, 5.688, 17.094], [6.886, 9.232, 25.368], [1.631, 5.725, 25.369], [5.642, 2.78, 17.025], [7.855, 0.288, 12.293], [0.047, 2.255, 21.624], [0.596, 7.808, 16.432], [0.196, 9.226, 23.836], [4.028, 7.483, 23.361], [7.724, 3.02, 20.669], [7.785, 8.648, 21.2], [5.304, 9.263, 21.659], [5.16, 0.672, 17.522], [0.604, 4.359, 14.802], [6.544, 8.985, 19.765], [0.196, 2.227, 23.836], [6.887, 2.23, 25.367], [8.934, 7.596, 16.792], [4.877, 7.704, 19.484], [9.578, 3.978, 21.117], [1.168, 6.186, 19.166], [1.632, 9.228, 25.367], [1.822, 9.269, 15.333], [6.555, 7.48, 23.557], [1.309, 10.978, 23.55], [5.67, 6.969, 17.6], [5.099, 4.322, 19.431], [5.968, 9.13, 17.525], [9.324, 5.733, 25.313], [8.736, 5.849, 17.99], [9.326, 9.229, 25.308], [8.032, 7.479, 24.94], [4.026, 3.986, 23.362], [9.279, 7.481, 23.351], [6.884, 5.73, 25.37], [2.777, 3.976, 24.946], [8.032, 10.979, 24.937], [5.443, 2.23, 23.845], [9.282, 10.981, 23.351], [2.778, 10.976, 24.943], [5.237, 5.805, 21.683], [7.096, 3.682, 15.897], [1.743, 7.632, 17.984], [3.844, 7.655, 21.202], [2.778, 7.476, 24.946], [5.444, 9.231, 23.845], [4.346, 11.057, 21.195], [0.972, 10.284, 19.143], [2.44, 6.52, 20.61], [0.517, 3.723, 16.843], [8.212, 9.79, 18.691], [7.162, 0.719, 16.619], [1.045, 10.788, 20.934], [8.954, 3.829, 16.608], [6.643, 2.284, 14.417], [5.183, 6.347, 14.299], [7.276, 7.164, 18.834], [3.838, 3.805, 17.754], [7.593, 6.065, 10.754], [7.958, 5.506, 21.222], [10.08, 7.112, 14.544], [1.652, 0.683, 16.889], [5.739, 6.778, 12.512], [9.821, 4.506, 19.206], [4.162, 8.302, 14.084], [4.515, 0.696, 15.576], [0.641, 5.882, 13.603], [1.935, 4.464, 18.419], [3.685, 1.942, 18.385], [9.849, 7.093, 19.396], [8.418, 9.523, 14.553], [6.266, 4.205, 21.072], [2.818, 9.491, 21.154], [-0.19, 9.71, 16.81], [6.562, 5.004, 14.528], [6.055, 7.382, 15.611], [8.187, 9.504, 16.763], [5.898, 0.587, 14.311], [2.581, 3.21, 16.302], [2.097, 0.202, 12.748]]}, "run_times": ["melt and quench of 2 cells with the learned potential PET-MAD, 64 runs (174 atoms): 2,227 to 6,177 s each on 4 vCPUs (AMD EPYC, Intel Xeon).", "r²SCAN relaxation, 127 runs (174 atoms): 573 to 6,241 s each on 16 vCPUs (AMD EPYC, Intel Xeon).", "HSE06 single point, 4 runs (174 atoms): 844 to 1,177 s each on 16 vCPUs (AMD EPYC)."]}